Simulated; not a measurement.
{"film": "MoSi2", "face": "tetragonal MoSi₂(110)", "precursor": "Mo(PF3)6", "co_reactants": ["SiH3N(CH3)2"], "about": "A calculated cycle of thermal atomic layer deposition (ALD), in growth on one face of the film itself, so it says nothing of nucleation on another material. Its values are calculated, and use a measurement only where they say so. The precursor and the process may never have been tried, and volatility wasn't calculated. * marks an adsorbed species, (g) a gas and (s) a solid. Formulas show which atoms are joined, and no multiple bonds.", "caveat": "In rev-vdW-DF2's tests of this slab with Cl, CO and an adatom, a finer k-mesh than the energies' moved an energy of adsorption by up to 0.005 eV (0.2%), a wider cell (where the site was the same) by 0.007 eV (0.3%), and more held layers by 0.04 eV (2.1%), where the percentages are of those energies' mean size. The film is taken to be this form of the crystal, though it may grow in another, or be amorphous.", "series": ["Thermal ALD on tetragonal MoSi₂(110) with SiH3N(CH3)2, in which the metal's precursor changes", "Thermal ALD on tetragonal MoSi₂(110) from Mo(PF3)6, in which the co-reactant changes", "Thermal ALD from Mo(PF3)6 and SiH3N(CH3)2, in which the film or its face changes"], "conditions": "Mo(PF3)6 at 10 Pa for 2 s, then SiH3N(CH3)2 at 100 Pa for 10 s, each followed by 5 s in vacuum.", "method": {"slab": "The slab was cut from the crystal at rev-vdW-DF2's lattice (a = 3.215, c = 7.867 Å), and is 6.8 Å thick, with its lowest 50% of atoms held and Mo and Si outermost. In rev-vdW-DF2 its surface energy is 8% above that of the lowest face that was tried, (112), at chemical potentials midway between those of the film's equilibria with its two neighbouring solids.", "dft": "Plane-wave PAW DFT in our DFT code. Each adsorbed fragment and each step was calculated alone on a slab about 11 to 14 Å wide. Learned potentials proposed poses and paths, and rev-vdW-DF2 gave the structures and the adsorbates' harmonic vibrations. r²SCAN+rVV10, optB88-vdW and RPBE are single points on those. optB88-vdW is close kin to rev-vdW-DF2, so their agreement shows little. RPBE has no dispersion, and can leave a molecule unbound on those structures, which acts as a false barrier to its landing, so its kinetics means little for bulky precursors.", "network": "The steps were listed by rule: the loss of each ligand, the scissions of small fragments, chosen transfers of H and of ligands, and the ways to volatile products. A step outside that list may be faster. A metal complex or silane that any of our cycles doses is taken only in the pose in which it lands, even where a step makes it on the face. Some have a form that is lower by 0.2 to about 2 eV, so such a step can be far too slow. A larger ligand breaks down only by the one or two routes that a rough search with the learned potential PET-MAD found easiest, and takes H in one order. That choice matters: for one Ru precursor, adding other cycles' carbon fragments cut the growth 7 to 600 times, and the precursor's own deposition thousands of times.", "rates": "Harmonic transition-state theory, on the adsorbates' own modes less a saddle's lowest, with those under 50 cm⁻¹ raised to that, and ideal gases with their full entropy. There's no tunnelling, and equivalent paths count once. Diffusion and a molecule's landing in its adsorbed state are assumed to have no barrier. An atom joins or leaves a solid, with no barrier, as a bare adatom. On a flat face a lone one usually lies well above the solid, so the last ligand may leave more easily at a real step or island. A metal atom can also do so with one of the face's O, as at a kink, and in a further run with one halogen. Either can give etching, which may or may not be real. Where DFT's layers of a compound film's own elements, or of Al or Zn, gather into islands, atoms also pass straight between those and the solids, which can speed etching as well as growth, though a step's values are a lone adatom's. Other atoms first have to leave theirs.", "simulation": "Our own mean-field rate equations, with 15 sites a nm² and nothing fitted to measurements, ran from the clean face for up to 100 cycles. Residues can go on building up for thousands, so even a growth that isn't marked as still changing may later fall, or stop. By-products never return, one with a metal, Si or B but no C or H leaves no faster than its vapour pressure in that functional allows (where it isn't also a reactant, and the calculated solids and 100 Pa of O2 can make it up; RPBE's is often many powers of ten above the others', and can give false etching), and the face keeps its structure. In a cycle, residues stay on top and block the face, and a solid that their chemical potentials favour is only noted. The precursor was also run by itself, on the steps that all its cycles on this face share, and once more with its metal's carbides, nitrides, oxides and phosphides free to grow and one atomic layer of the film within reach. Any carbon of its own can also become graphite, with no barrier, in a third such run, and in no other. In those three its own O, and its N except on a nitride, are crowded as its other fragments are. No other solid has a surface of its own, so the model can miss the growth of an oxide that ends a real window. The cycles ended sooner only where they repeated exactly, or were very slow to integrate. Any others are marked as still changing if their deposit varied by over 5% plus 0.005 atoms a nm² in the last 30, unless they swing. A swing's mean can depend on the time steps. The metal and each calculated compound of the film's two elements can grow, with no barrier to nucleation or to mixing, though a bare metal atom reaches a compound only through its pure solid, and one atomic layer of the earlier film can react in each cycle, or in the whole of a reactant's run by itself. Many windows rest on that depth. Si or B that nothing takes up stays adsorbed, so its dose limits itself by assumption. Bare foreign adatoms that are under 1e-20 a site name no solid, unless the face also holds islands of them, or bare carbon chains.", "crowding": "A fragment's binding weakens as in DFT's layers of it, or of one with the same two or more atoms other than H, and steeply beyond the densest, which a small cell can make too sharp for a large ligand. Any other, and NH3, is raised by the layer's spreading pressure times its van der Waals footprint, and if it's volatile by at most its binding. Any attraction in DFT's layers is left out, unless single atoms gather into islands. A gas with a calculated vapour pressure counts as volatile above 1e-4 Pa, a sharp switch that can itself start or stop the growth. Only this cycle's own layers lend their curves, so another cycle on this face may crowd the same fragment differently. A molecule that may lie on top of the layer takes almost no room, so one that evaporates slowly can pile up past a layer. A metal complex's saddle is raised as its reactants are, and any other by the mean of its two sides. There are no hydrogen bonds between unlike species, so NH3 and H2O are hindered too much. In 5678 of our rev-vdW-DF2 calculations of a fragment or a saddle in a layer of another, made after this rule was chosen, the mean rise was 0.52 eV, and 0.80 eV by this rule, whose mean error was 0.50 eV (77% of the rises' mean size). 40% of those layers were of O, CO, Cl or F, and 75% on pure metals. A full layer can jam, since a step's products need their whole size in it, which can give a false lack of growth. Growth can be very sensitive to those sizes: making one residue 7% smaller cut one cycle's a hundredfold, and giving fragments that differ only in H their own sizes, in place of one, moved some onsets by over 200 K, in several functionals alike. The model also assumes that H crowds only H, that bare metal atoms crowd only each other, that a co-reactant's own O, N, halogen, Si, B, Al or Zn species crowd only each other (but for O beside a halide or oxide precursor), and that all the rest crowd each other. In DFT's layers those groups do crowd each other. The assumption stands in for a real layer's defects and for reactions on top of it, so the groups' amounts can add up to more than a real face holds. One further run has a single group. Where a layer was calculated in two cells, and its lone fragment binds more strongly in the wider one than in the narrower, that gain is left out, as is any smaller repulsion."}, "checks_against_measurements": ["This model missed our pass mark against published processes (70% of each outcome right, and temperatures within 50 K, better than guessing their median and 75% in order). So did an earlier version, whose cases guided its changes. It ran at its own doses, on flat faces, and is fitted to no case, but wasn't built blind to any. Growth counted, self-limited or not, at any temperature that the paper tried, unless one foreign solid stayed favoured. The figures are rev-vdW-DF2's. Its new cases are too few for a pass. Of 6 processes that grew the metal, it grew it in 3, but all of those are just old cases with one more dose. In 6 that grew an oxide or a nitride, it grew no metal, but nothing else either. For 7 precursors, its temperatures of decomposition were a mean 219 K from the published ones (42% of the absolute temperature; +162 K with its sign), or 120 K (23%; +40 K) if their carbon can become graphite, against 85 K for guessing their median. Many of the published ones are only upper bounds, and one is disputed. On the old cases, which are no test of the changes, it grew the metal in 19 of the 24 that did (RPBE in 4, and rev-vdW-DF2 in 2 if every adsorbate crowds every other), and wrongly in 3 of the 11 that didn't. It was off by 78 K (16%; +58 K) in 18 lowest reported temperatures of growth, against 47 K for guessing, and by 267 K (50%; +255 K) in 8 of decomposition, or 126 K (24%; +37 K) with graphite, against 86 K. Temperatures outside 50 to 650 °C count as those ends, and without graphite 9 of the 15 precursors didn't decompose below 650 °C. Most of the processes that grew the metal burn the ligands of Ru, Rh or Ir, and none confirms the model's growth from a chloride, or of a silicide or an aluminide.", "The model also missed our pass mark on published processes for Co, Cu, Ni, Pt, W and four nitrides, with no silicide or aluminide among them. They were listed beforehand, but the model was then changed after runs on closely related cycles, and a few weren't calculated. In rev-vdW-DF2 it grew the metal in 13 of 15 that did (7 if every adsorbate crowds every other, and 4 in RPBE), though two of those were only a Cu precursor's own decomposition. The count stayed at 13 until more of nitrogen's steps were added, which made it 14, but that came after these results had been seen, so the gain is no test. It grew the metal in just 2 of 12 more that had been set aside as poorer tests. It grew a conducting nitride in 2 of 10 that did, and only from 450 °C. Of 28 that gave an oxide, another nitride or nothing, it wrongly grew the conductor in 11 (4 with that crowding), and nothing in 14. With O₂ or O₃ as the only co-reactant, all 12 processes of Co, Cu, Ni and W really gave oxides, but it gave the metal in 7. It was off by a mean 122 K (23% of the absolute temperature; +89 K with its sign) in 11 lowest reported temperatures of growth, most of all on the nitrides, against 79 K for guessing their median. In 11 temperatures of decomposition, many only bounds and none on Cu or Ni, it was off by 264 K (51%; +264 K), or 135 K (26%; +84 K) with graphite, against 66 K. Those figures count as 650 °C the 2 that didn't grow below that, and the 7 that didn't decompose (1 with graphite).", "Against the tabulated enthalpies of 26 whole reactions of 12 precursors (halides, carbonyls and RuO₄), for each molecule of precursor, the mean absolute error was 1.57 eV (47% of the mean size) in rev-vdW-DF2, 1.59 (47%) in r²SCAN+rVV10, 1.94 (57%) in optB88-vdW and 1.76 (52%) in RPBE. Every one was too far uphill in every method, so the methods' spread doesn't show this error. VASP repeated three of them in all but RPBE, and was a further 0.05 to 0.36 eV uphill (2% to 13% of the error). In rev-vdW-DF2, 93 differences between them of over 0.3 eV (5.1 on average) were 15% off, and 95% had the right sign. So rev-vdW-DF2 missed our pass mark (0.5 eV and 15%). For 3 that burn two precursors' ligands, the mean absolute error was 5.53 eV (8.9% of the mean size) in rev-vdW-DF2, 4.46 (7.1%) in r²SCAN+rVV10, 5.67 (9.1%) in optB88-vdW and 4.88 (7.8%) in RPBE. So rev-vdW-DF2 missed our pass mark (the same).", "Against 15 barriers of small molecules on Ru, Rh, Ir and NiAl, derived from measurements (three are those of functionals that match molecular beams, one of them RPBE), the mean absolute error was 0.41 eV (46% of the mean size) in rev-vdW-DF2, 0.50 (55%) in r²SCAN+rVV10, 0.35 (39%) in optB88-vdW and 0.16 (18%) in RPBE. On average rev-vdW-DF2 put the 7 from the gas 0.56 eV (77%) too low, the 5 splittings on the surface 0.29 eV (31%) too low and the 3 recombinations 0.28 eV (22%) too high. In rev-vdW-DF2, 29 differences between them of over 0.2 eV (0.87 on average) were 58% off, and 86% had the right sign. So rev-vdW-DF2 missed our pass mark (0.2 eV and 25%, with differences under 50% off and 85% right in sign). RPBE met it. Trends between faces are barely tested. No measured case had a halogen, a precursor or a large ligand, or was on Mo or a silicide.", "Against 9 binding energies of H, O and small molecules on Ru, Rh and Ir, derived from measurements, the mean absolute error was 0.33 eV (29% of the mean size) in rev-vdW-DF2, 0.49 (43%) in r²SCAN+rVV10, 0.33 (29%) in optB88-vdW and 0.29 (25%) in RPBE. In rev-vdW-DF2, all of them were too strong. RPBE's error is mostly that of NH₃ and two alkanes, which it binds too weakly or not at all. In rev-vdW-DF2, 7 differences between them of over 0.2 eV (0.61 on average) were 25% off, and 100% had the right sign. So rev-vdW-DF2 missed our pass mark (0.2 eV and 25%, with differences under 50% off and 85% right in sign). Trends between faces are barely tested. No measured case had a halogen, a precursor or a large ligand, or was on Mo or a compound."], "this_network": {"fragments": 80, "steps": {"with a saddle": 110, "with no saddle on their lowest proposed path": 4, "with an estimated top": 3, "dropped, since a fragment of theirs falls apart by itself": 1}, "layers": 19}, "how_steps_are_given": "Each functional's list is the reaction energy and the barrier (electronic, in eV), and log10 of the rate constant per second at 200, 300 and 400 °C. All are for the bare face, and count from reactants that lie apart, so crowding changes them. A rate is the constant times each reactant's coverage, and a landing's is for one site at its dose's pressure. The bonds and the prefactor are rev-vdW-DF2's, and the prefactor goes with the electronic barrier at 300 °C. The lists of fastest steps rank only scissions, chosen transfers and desorption, and not additions or most other reverse steps, which may be faster.", "cycle": {"simulation": "rev-vdW-DF2's at 400 °C", "outcome": "no growth of MoSi2, with solid SiC favoured", "route": "A closed route for one unit of film, which doesn't run at any useful rate. It's pieced together from the commonest steps in any of that simulation's cycles, with a preference for taking up a co-reactant and for ordinary by-products.", "net": {"reaction": "Mo(PF3)6(g) + 2 SiH3N(CH3)2(g) → MoSi2(s) + 6 PF3(g) + 2 CH3NCH2(g) + 4 H2(g)", "electronic energy, and free energy at 200, 300 and 400 °C with each gas at 1 bar, in eV": {"rev-vdW-DF2": [4.21, -2.93, -4.23, -5.52], "r²SCAN+rVV10": [5.8, -1.34, -2.64, -3.93], "optB88-vdW": [4.72, -2.42, -3.72, -5.01], "RPBE": [2.82, -4.32, -5.62, -6.91]}, "agreement": "The functionals agree on the sign at 300 °C, where they differ by up to 2.98 eV, or 74% of its mean size.", "by_other_methods": {"about": "Enthalpy at 298 K, partly from measurement. The gases and the solid's free atoms are in each method, in Gaussians, with rev-vdW-DF2's vibrations. The atoms condense by their elements' measured enthalpies of sublimation (CRC Handbook, 2000), and a compound forms from its elements in rev-vdW-DF2. It has no spin–orbit coupling, whose lowering of a heavy atom would put deposition further downhill. No rate or simulation uses it. Against the tabulated enthalpies of 12 reductions of gaseous halides and oxides by H₂, the mean absolute error was 0.46 eV (20% of the mean size) in ωB97M-V, 0.55 (23%) in ωB97M(2) and 0.35 (15%) in CCSD(T). So ωB97M-V missed our pass mark (0.5 eV and 15%). On the 26 reactions by which the slabs' methods were checked, the mean absolute error was 0.72 eV (21% of the mean size) in ωB97M-V, 0.85 (25%) in ωB97M(2) and 0.32 (9.4%) in CCSD(T). On the 3 that burn ligands, the mean absolute error was 1.68 eV (2.7% of the mean size) in ωB97M-V, 1.68 (2.7%) in ωB97M(2) and 0.32 (2.1%) in CCSD(T) (on the 1 that gave a value). No scored case had Rh or Ir.", "enthalpy_at_25_°C_eV": {"ωB97M-V": 3.36, "ωB97M(2)": 4.05}}}, "doses": [{"dose": "Mo(PF3)6", "sum": "Mo(PF3)6(g) + 2 Si* → MoSi2(s) + 6 PF3(g)", "steps": [{"step": "Mo(PF3)6(g) → Mo(PF3)6*", "rev-vdW-DF2": [-0.57, 0.0, 3.5, 3.4, 2.9], "r²SCAN+rVV10": [-0.77, 0.0, 3.5, 3.5, 3.4], "optB88-vdW": [-0.79, 0.0, 3.5, 3.5, 3.4], "RPBE": [0.43, 0.43, -6.4, -5.4, -4.6]}, {"step": "Mo(PF3)6* → Mo(PF3)5* + PF3*", "note": "Its top isn't a converged saddle, but is held where a learned potential's was.", "rev-vdW-DF2": [-1.54, 1.24, 0.4, 2.6, 4.2], "r²SCAN+rVV10": [-1.57, 1.41, -1.4, 1.1, 2.9], "optB88-vdW": [-1.5, 1.15, 1.3, 3.4, 4.9], "RPBE": [-0.16, 1.6, -3.4, -0.5, 1.5], "log10_prefactor": 13.5}, {"step": "Mo(PF3)5* → Mo(PF3)4* + PF3*", "note": "Its top isn't a converged saddle, but is held where a learned potential's was.", "rev-vdW-DF2": [-2.15, 0.1, 11.7, 11.8, 11.9], "r²SCAN+rVV10": [-2.23, 0.22, 10.3, 10.7, 10.9], "optB88-vdW": [-1.95, 0.16, 11.0, 11.3, 11.4], "RPBE": [-1.95, 0.47, 7.7, 8.5, 9.1], "log10_prefactor": 12.6}, {"step": "Mo(PF3)4* → Mo(PF3)3* + PF3*", "note": "Its lowest proposed path had no saddle. Any further barrier is the height of a pose on that path over the lowest one.", "rev-vdW-DF2": [-1.22, 0.32, 10.5, 11.2, 11.6], "r²SCAN+rVV10": [-1.09, 0.37, 10.0, 10.7, 11.2], "optB88-vdW": [-1.18, 0.33, 10.4, 11.0, 11.5], "RPBE": [-1.37, 0.43, 9.2, 10.1, 10.7], "log10_prefactor": 13.9}, {"step": "Mo(PF3)3* → Mo(PF3)2* + PF3*", "note": "Its lowest proposed path only rose, with no saddle, so the barrier is a lower bound for that path.", "rev-vdW-DF2": [0.14, 0.14, 11.5, 11.7, 11.8], "r²SCAN+rVV10": [0.24, 0.24, 10.9, 11.5, 11.7], "optB88-vdW": [0.12, 0.13, 11.3, 11.5, 11.7], "RPBE": [-0.04, 0.03, 12.4, 12.5, 12.5], "log10_prefactor": 13.0}, {"step": "Mo(PF3)2* → Mo(PF3)* + PF3*", "note": "Its lowest proposed path had no saddle. Any further barrier is the height of a pose on that path over the lowest one.", "rev-vdW-DF2": [-0.29, 0.13, 11.9, 12.2, 12.4], "r²SCAN+rVV10": [-0.28, 0.15, 11.7, 12.0, 12.3], "optB88-vdW": [-0.21, 0.17, 11.5, 11.9, 12.2], "RPBE": [-0.21, 0.08, 12.4, 12.7, 12.8], "log10_prefactor": 13.3}, {"step": "Mo(PF3)* → Mo* + PF3*", "rev-vdW-DF2": [0.06, 0.19, 10.5, 10.9, 11.1], "r²SCAN+rVV10": [0.13, 0.18, 10.6, 11.0, 11.2], "optB88-vdW": [0.05, 0.18, 10.6, 10.9, 11.2], "RPBE": [-0.02, 0.07, 11.8, 11.9, 12.0], "bonds_at_the_saddle": "Mo–F 3.83 Å", "log10_prefactor": 12.5}, {"step": "PF3* → PF3(g)", "times": "6", "rev-vdW-DF2": [1.75, 1.75, -1.3, 1.8, 3.9], "r²SCAN+rVV10": [2.0, 2.0, -3.9, -0.4, 2.1], "optB88-vdW": [1.74, 1.74, -1.1, 1.9, 4.0], "RPBE": [1.16, 1.16, 5.1, 7.0, 8.4], "log10_prefactor": 17.2}, {"step": "Mo* → Mo(s)", "reaction_energy_eV": {"rev-vdW-DF2": -1.89, "r²SCAN+rVV10": -2.04, "optB88-vdW": -1.8, "RPBE": -1.8}}, {"step": "3 Mo(s) + Si* → Mo3Si(s)", "times": "1/3", "reaction_energy_eV": {"rev-vdW-DF2": -0.9, "r²SCAN+rVV10": -1.05, "optB88-vdW": -0.75, "RPBE": -0.99}}, {"step": "1/5 Mo3Si(s) + Si* → 3/5 MoSi2(s)", "times": "5/3", "reaction_energy_eV": {"rev-vdW-DF2": -0.26, "r²SCAN+rVV10": -0.3, "optB88-vdW": -0.15, "RPBE": -0.34}}]}, {"dose": "SiH3N(CH3)2", "sum": "2 SiH3N(CH3)2(g) → 2 CH3NCH2(g) + 4 H2(g) + 2 Si*", "steps": [{"step": "SiH3N(CH3)2(g) → SiH3N(CH3)2*", "times": "2", "rev-vdW-DF2": [-1.8, 0.0, 5.0, 4.9, 4.9], "r²SCAN+rVV10": [-1.9, 0.0, 5.0, 4.9, 4.9], "optB88-vdW": [-1.71, 0.0, 5.0, 4.9, 4.9], "RPBE": [-0.54, 0.0, 5.0, 4.3, 3.7]}, {"step": "SiH3N(CH3)2* → SiH2N(CH3)2* + H*", "times": "2", "rev-vdW-DF2": [-0.05, 0.21, 9.8, 10.2, 10.4], "r²SCAN+rVV10": [0.03, 0.25, 9.4, 9.8, 10.2], "optB88-vdW": [-0.1, 0.22, 9.7, 10.1, 10.3], "RPBE": [-0.03, 0.26, 9.3, 9.8, 10.1], "bonds_at_the_saddle": "Si–H 1.92 Å", "log10_prefactor": 12.0}, {"step": "SiH2N(CH3)2* → SiHN(CH3)2* + H*", "times": "2", "rev-vdW-DF2": [-0.02, 0.35, 11.1, 11.6, 12.0], "r²SCAN+rVV10": [-0.08, 0.33, 11.3, 11.8, 12.2], "optB88-vdW": [0.04, 0.47, 9.9, 10.6, 11.2], "RPBE": [0.02, 0.22, 12.5, 12.8, 13.0], "bonds_at_the_saddle": "Si–H 2.43 Å", "log10_prefactor": 14.7}, {"step": "SiHN(CH3)2* → SiN(CH3)2* + H*", "times": "2", "rev-vdW-DF2": [0.06, 0.12, 13.0, 13.1, 13.1], "r²SCAN+rVV10": [0.18, 0.18, 12.0, 12.3, 12.6], "optB88-vdW": [0.07, 0.15, 13.0, 13.1, 13.1], "RPBE": [0.16, 0.16, 12.2, 12.5, 12.8], "bonds_at_the_saddle": "Si–H 2.45 Å", "log10_prefactor": 14.1}, {"step": "SiN(CH3)2* → N(CH3)2* + Si*", "times": "2", "rev-vdW-DF2": [0.02, 0.6, 7.3, 8.4, 9.1], "r²SCAN+rVV10": [0.07, 0.71, 6.1, 7.4, 8.3], "optB88-vdW": [0.01, 0.59, 7.3, 8.4, 9.1], "RPBE": [-0.07, 0.61, 7.2, 8.2, 9.0], "bonds_at_the_saddle": "N–Si 2.75 Å", "log10_prefactor": 13.6}, {"step": "N(CH3)2* → CH3NCH2* + H*", "times": "2", "rev-vdW-DF2": [-0.34, 0.93, 3.3, 4.8, 5.9], "r²SCAN+rVV10": [-0.47, 0.98, 2.8, 4.4, 5.5], "optB88-vdW": [-0.27, 0.94, 3.2, 4.8, 5.8], "RPBE": [0.01, 1.0, 2.5, 4.1, 5.3], "bonds_at_the_saddle": "C–H 1.66 Å", "log10_prefactor": 13.0}, {"step": "CH3NCH2* → CH3NCH2(g)", "times": "2", "rev-vdW-DF2": [2.15, 2.15, -4.0, -0.1, 2.6], "r²SCAN+rVV10": [2.36, 2.36, -6.2, -2.0, 1.0], "optB88-vdW": [2.09, 2.09, -3.3, 0.4, 3.0], "RPBE": [1.02, 1.02, 8.0, 9.8, 11.0], "log10_prefactor": 18.8}, {"step": "2 H* → H2*", "times": "4", "rev-vdW-DF2": [-0.14, 0.15, 11.0, 11.3, 11.5], "r²SCAN+rVV10": [-0.21, 0.1, 11.5, 11.7, 11.8], "optB88-vdW": [-0.1, 0.22, 10.3, 10.7, 11.0], "RPBE": [-0.2, 0.11, 11.4, 11.6, 11.8], "bonds_at_the_saddle": "H–H 1.38 Å", "log10_prefactor": 12.6}, {"step": "H2* → H2(g)", "times": "4", "rev-vdW-DF2": [0.61, 0.61, 8.6, 9.6, 10.3], "r²SCAN+rVV10": [0.69, 0.69, 7.7, 8.9, 9.7], "optB88-vdW": [0.55, 0.55, 9.3, 10.1, 10.7], "RPBE": [0.38, 0.38, 11.1, 11.6, 12.0], "log10_prefactor": 15.0}]}]}, "competing_reactions": {"fastest_steps_of_each_reactant_and_ligand": {"Mo(PF3)6*": [{"step": "Mo(PF3)6* → Mo(PF3)6(g)", "rev-vdW-DF2": [0.57, 0.57, 12.3, 13.1, 13.1], "r²SCAN+rVV10": [0.77, 0.77, 10.1, 11.3, 12.2], "optB88-vdW": [0.79, 0.79, 9.9, 11.1, 12.0], "RPBE": [-0.43, 0.0, 13.0, 13.1, 13.1], "log10_prefactor": 18.1}, {"step": "Mo(PF3)6* → Mo(PF3)5* + PF3*", "values": "as above"}], "SiH3N(CH3)2*": [{"step": "SiH3N(CH3)2* → SiH2N(CH3)2* + H*", "values": "as above"}, {"step": "SiH3N(CH3)2* → N(CH3)2* + SiH3*", "rev-vdW-DF2": [0.22, 0.74, 4.9, 6.2, 7.2], "r²SCAN+rVV10": [0.37, 0.91, 3.0, 4.7, 5.9], "optB88-vdW": [0.2, 0.73, 5.0, 6.3, 7.2], "RPBE": [0.09, 0.78, 4.4, 5.8, 6.8], "bonds_at_the_saddle": "N–Si 2.58 Å", "log10_prefactor": 12.7}, {"step": "SiH3N(CH3)2* → SiH3N(CH3)2(g)", "rev-vdW-DF2": [1.8, 1.8, -0.5, 2.7, 5.0], "r²SCAN+rVV10": [1.9, 1.9, -1.6, 1.8, 4.2], "optB88-vdW": [1.71, 1.71, 0.4, 3.5, 5.6], "RPBE": [0.54, 0.54, 12.8, 13.1, 13.1], "log10_prefactor": 18.5}], "PF3*": [{"step": "PF3* → PF2* + F*", "rev-vdW-DF2": [0.25, 0.76, 4.6, 6.0, 6.9], "r²SCAN+rVV10": [0.36, 0.87, 3.4, 5.0, 6.1], "optB88-vdW": [0.22, 0.76, 4.6, 6.0, 6.9], "RPBE": [0.31, 0.87, 3.5, 5.0, 6.2], "bonds_at_the_saddle": "P–F 2.05 Å", "log10_prefactor": 12.7}, {"step": "PF3* → PF3(g)", "values": "as above"}]}, "the_precursor_alone": {"about": "One dose and purge of the precursor on the clean face at 400 °C, in rev-vdW-DF2's simulation.", "gases_given_off_less_taken_up_per_nm2": {}, "left_on_each_nm2": {"Si*": 1.1}}, "by_thermodynamics": {"about": "Each reactant's most favourable overall reaction by itself or with the film, whatever its rate, among the calculated solids and this network's gases, by rev-vdW-DF2's free energy at 300 °C.", "Mo(PF3)6": {"reaction": "9/4 MoSi2(s) + Mo(PF3)6(g) → 11/4 MoP2(s) + 1/2 MoP(s) + 9/2 SiF4(g)", "electronic energy, and free energy at 200, 300 and 400 °C with each gas at 1 bar, in eV": {"rev-vdW-DF2": [-14.17, -16.69, -17.16, -17.63], "r²SCAN+rVV10": [-14.27, -16.79, -17.26, -17.73], "optB88-vdW": [-14.75, -17.27, -17.74, -18.21], "RPBE": [-13.53, -16.05, -16.52, -16.99]}, "agreement": "The functionals agree on the sign at 300 °C, where they differ by up to 1.22 eV, or 7% of its mean size."}, "SiH3N(CH3)2": {"reaction": "SiH3N(CH3)2(g) → 1/4 Si3N4(s) + 1/4 SiC(s) + H2(g) + 7/4 CH4(g)", "electronic energy, and free energy at 200, 300 and 400 °C with each gas at 1 bar, in eV": {"rev-vdW-DF2": [-2.97, -3.84, -4.0, -4.16], "r²SCAN+rVV10": [-3.24, -4.11, -4.27, -4.43], "optB88-vdW": [-3.0, -3.87, -4.04, -4.19], "RPBE": [-2.63, -3.5, -3.66, -3.82]}, "agreement": "The functionals agree on the sign at 300 °C, where they differ by up to 0.61 eV, or 15% of its mean size."}}, "decomposition_in_the_gas": {"method": "Single points in Gaussian bases in our DFT code, on PBE0-D3(BJ) structures, for the single steps that a search with the learned potential OrbMol-v2 found likeliest. Saddles have transition-state theory's rates, and bonds that break without one a ceiling, from rejoining at every collision. The rates are for 10 Pa of the vapour in 100 Pa of N2, and are forward ones alone, so less is lost where the products rejoin. Surfaces, chains and routes of several steps aren't counted, and can be far faster. Against 5 measured rates of silanes' and aluminium alkyls' eliminations at high pressure, the rates were off by a mean factor of 18.1 in ωB97M-V, 19.8 in PBE0-D3(BJ) and 86.0 in r²SCAN-D4. As free-energy barriers, in ωB97M-V, 8 differences between them of over 0.2 eV (0.68 on average) were 29% off, and 100% had the right sign. So ωB97M-V missed our pass mark (tenfold, with differences under 50% off and 85% right in sign). No transition metal's rate was checked, nor the slowing at low pressure. These rates aren't in the simulation.", "Mo(PF3)6": {"fastest_at_400_°C": "Mo(PF3)6 → Mo(PF3)5 + PF3", "log10 of a ceiling on the calculated channels' forward rate per second at 200, 300 and 400 °C": {"ωB97M-V": [0.9, 4.5, 6.5], "PBE0-D3(BJ)": [0.1, 3.7, 6.2], "r²SCAN-D4": [0.7, 4.3, 6.5], "ωB97M(2)": [-0.1, 3.6, 6.1]}}, "SiH3N(CH3)2": {"fastest_at_400_°C": "SiH3N(CH3)2 → SiHN(CH3)2 + H2", "log10 of the calculated channels' forward rate per second at 200, 300 and 400 °C": {"ωB97M-V": [-14.8, -9.8, -6.3], "PBE0-D3(BJ)": [-13.4, -8.7, -5.3], "r²SCAN-D4": [-12.9, -8.3, -4.9], "ωB97M(2)": [-15.8, -10.6, -7.0], "CCSD(T)": [-15.0, -10.0, -6.5]}}}}, "simulated_growth": {"about": "Simulated every 25 °C. Growth is the metal's atoms a nm² in the last cycle, and counts from 0.15. It's unlimited, as in chemical vapour deposition, if it's over 30 or if a dose of the precursor by itself still deposits over a quarter as much after 200 to 1,900 s of it, on the shared steps, which lack any traps or routes that this cycle's add. That deposit may then still be changing, by tenfold or more. What one reactant deposits otherwise is named at about that share, and etching is a net loss of the metal. Such rates assume an endless supply of gas. Self-limited growth needn't be saturated, since the cycle may clear the residues that stop a reactant by itself. A window is where growth is self-limited, the metal's share of the deposit is within 9 at.% of the film's, the precursor doesn't go on depositing with its residues, and no foreign solid is named. One is named only if it's favoured at the end of every dose (in unlimited growth, of the precursor's), among the elements and the incomplete set of compounds, nearly all binary, that were calculated. The face also has to hold over one atom a nm² of each of its foreign elements, even if only in whole ligands, so a solid may be favoured within a window too. Of several, the one that gains most for each of its atoms is named, though another may be more stable. All four functionals put every checked deposition from a halide, a carbonyl or RuO4 too far uphill, by about half of its enthalpy's mean size, so a lack of growth, or etching, may be false even where they agree.", "rev-vdW-DF2": {"outcomes": {"50 °C": "no growth of MoSi2", "75 to 100 °C": "no growth of MoSi2, with solid SiC favoured", "125 to 350 °C": "no growth of MoSi2, with solid C favoured", "375 to 650 °C": "no growth of MoSi2, with solid SiC favoured"}, "°C": [100, 150, 200, 250, 300, 350, 400], "Mo in a cycle": [0, 0, 0, 0, 0, 0, 0], "Si in a cycle": [0, 0, 0, 0, 0, 0, 0], "Mo from the precursor alone": [0, 0, 0, 0, 0, 0, 0], "at_400_°C_where_the_cycles_give_no_growth": {"left_on_each_nm2": {"Si*": 14, "C2*": 1.8, "C*": 1.2}}}, "r²SCAN+rVV10": {"outcomes": {"50 °C": "no growth of MoSi2, with solid Si3N4 favoured", "75 °C": "no growth of MoSi2", "100 to 175 °C": "no growth of MoSi2, with solid SiC favoured", "200 to 325 °C": "no growth of MoSi2, with solid C favoured", "350 to 650 °C": "no growth of MoSi2, with solid SiC favoured"}, "°C": [100, 150, 200, 250, 300, 350, 400], "Mo in a cycle": [0, 0, 0, 0, 0, 0, 0], "Si in a cycle": [0, 0, 0, 0, 0, 0, 0], "Mo from the precursor alone": [0, 0, 0, 0, 0, 0, 0], "at_400_°C_where_the_cycles_give_no_growth": {"left_on_each_nm2": {"Si*": 14, "C*": 1.7, "C2*": 1.5}}}, "optB88-vdW": {"outcomes": {"50 °C": "no growth of MoSi2", "75 to 100 °C": "no growth of MoSi2, with solid SiC favoured", "125 to 350 °C": "no growth of MoSi2, with solid C favoured", "375 to 650 °C": "no growth of MoSi2, with solid SiC favoured"}, "°C": [100, 150, 200, 250, 300, 350, 400], "Mo in a cycle": [0, 0, 0, 0, 0, 0, 0], "Si in a cycle": [0, 0, 0, 0, 0, 0, 0], "Mo from the precursor alone": [0, 0, 0, 0, 0, 0, 0], "at_400_°C_where_the_cycles_give_no_growth": {"left_on_each_nm2": {"Si*": 14, "C*": 1.7, "C2*": 1.4}, "most_limiting_step": "Mo(PF3)6* → Mo(PF3)5* + PF3*, in the dose and purge of Mo(PF3)6. Its barrier on the bare face is 1.15 eV. Made ten times faster both ways, it raises the growth a few cycles later from 1.9e-08 to 1.9e-07, the most of 39 tried that pile up no residue. Over the last 20 of 200 more cycles the mean growth is 2e-07 with that haste, and 2e-08 without."}}, "RPBE": {"outcomes": {"50 to 125 °C": "no growth of MoSi2, with solid Si3N4 favoured", "150 to 250 °C": "no growth of MoSi2, with solid C favoured", "275 °C": "no growth of MoSi2, with solid SiC favoured", "300 to 650 °C": "no growth of MoSi2"}, "°C": [100, 150, 200, 250, 300, 350, 400], "Mo in a cycle": [0, 0, 0, 0, 0, 0, 0], "Si in a cycle": [0, 0, 0, 0, 0, 0, 0], "Mo from the precursor alone": [0, 0, 0, 0, 0, 0, 0], "at_400_°C_where_the_cycles_give_no_growth": {"left_on_each_nm2": {"Si*": 14, "C*": 0.42}}}, "rev-vdW-DF2, if every adsorbate crowds every other": {"50 °C": "no growth of MoSi2", "75 to 125 °C": "no growth of MoSi2, with solid C favoured", "150 to 450 °C": "no growth of MoSi2", "475 to 650 °C": "no growth of MoSi2, with solid C favoured"}}, "one_simulated_cycle": {"about": "Cycle 100 of rev-vdW-DF2's simulation at 400 °C, on each nm². Only the largest amounts are given.", "doses": [{"dose": "Mo(PF3)6", "gases_given_off_less_taken_up": {}, "left_after_its_purge": {"Si*": 14, "C2*": 1.8, "C*": 1.2}, "change_in_solids": {}}, {"dose": "SiH3N(CH3)2", "gases_given_off_less_taken_up": {}, "left_after_its_purge": {"Si*": 14, "C2*": 1.8, "C*": 1.2}, "change_in_solids": {}}]}, "simulated_window_up_to_400_°C": {"rev-vdW-DF2": "none", "r²SCAN+rVV10": "none", "optB88-vdW": "none", "RPBE": "none", "agreement": "No functional has one.", "rev-vdW-DF2, if every adsorbate crowds every other": "none"}}